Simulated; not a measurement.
{"material": "amorphous Ge₂₄As₂₀Te₅₆", "nominal_atomic_percent": {"As": 20.0, "Ge": 24.0, "Te": 56.0}, "how_its_cells_were_made": "A learned potential (a NEP) cooled 6 melts of about 100 atoms (starting temperature 1200 K) at 0.7 K/ps, under 0.3 GPa, and another, PET-MAD, annealed them. VASP, in r²SCAN+rVV10 without spin, then relaxed each glass's atoms and volume at 0 K. The melts were cooled under a load, which was chosen to bring six trial glasses near their measured densities. So fast a quench leaves more disorder than a real glass has, and the composition may really crystallise or unmix.", "cell": "Number 2 of 6. One cell's values scatter about the glass's.", "atoms_in_the_cell": {"As": 20, "Ge": 24, "Te": 56}, "structure": {"method": "A learned potential's quench, last relaxed in r²SCAN+rVV10 by our DFT code.", "cubic_cell_side_angstrom": 14.822, "positions_angstrom": {"As": [[7.41, 9.96, 3.54], [2.65, 5.18, 13.9], [2.37, 3.11, 5.2], [4.35, 3.64, 8.66], [7.18, 13.24, 12.89], [8.33, 0.36, 14.0], [13.37, 14.58, 8.12], [14.48, 7.98, 13.68], [14.33, 13.56, 10.27], [1.78, 1.74, 2.2], [3.27, 1.06, 4.11], [14.62, 14.21, 4.35], [0.59, 14.32, 6.74], [8.58, 3.84, 4.39], [6.96, 7.71, 6.37], [10.08, 1.79, 4.78], [3.64, 0.17, 13.65], [5.56, 1.69, 3.41], [1.36, 6.0, 5.43], [9.74, 10.42, 2.84]], "Ge": [[9.77, 1.47, 10.12], [14.55, 8.74, 1.26], [10.61, 14.47, 13.05], [2.77, 10.3, 11.75], [7.94, 8.47, 14.75], [0.35, 6.14, 8.11], [3.1, 3.27, 0.72], [8.65, 6.97, 9.48], [1.4, 1.83, 7.11], [6.64, 14.26, 3.43], [1.47, 9.98, 9.6], [9.9, 1.45, 2.32], [14.08, 10.24, 12.83], [5.96, 9.16, 11.5], [2.35, 4.32, 10.41], [5.3, 7.32, 1.98], [6.91, 3.64, 8.96], [4.42, 4.07, 6.26], [12.22, 5.2, 11.55], [8.67, 9.51, 6.7], [12.52, 4.2, 8.1], [1.29, 10.49, 6.96], [6.48, 2.85, 5.37], [1.83, 6.16, 2.96]], "Te": [[12.65, 6.59, 9.19], [1.89, 12.78, 9.44], [3.57, 1.19, 8.44], [3.76, 12.82, 5.71], [5.19, 1.88, 0.05], [2.28, 8.55, 1.93], [10.61, 12.46, 11.37], [1.78, 14.45, 0.72], [8.45, 13.42, 5.24], [3.89, 10.13, 6.39], [1.37, 11.57, 13.6], [9.44, 13.95, 9.16], [13.51, 10.93, 2.33], [10.14, 8.3, 1.32], [12.54, 12.22, 7.21], [1.19, 0.48, 11.4], [14.71, 3.03, 9.01], [12.24, 13.75, 0.14], [12.08, 1.71, 0.97], [6.34, 10.12, 1.18], [12.15, 13.48, 4.78], [12.02, 7.2, 13.3], [9.43, 5.42, 11.42], [7.17, 11.68, 6.92], [8.66, 13.94, 1.58], [0.9, 11.76, 3.97], [11.83, 10.99, 13.86], [13.74, 10.05, 10.25], [13.27, 6.97, 2.69], [7.62, 7.32, 3.78], [4.59, 12.7, 3.04], [5.06, 12.93, 14.46], [10.75, 9.54, 5.11], [7.47, 2.26, 11.4], [10.27, 2.9, 7.97], [8.35, 9.59, 12.47], [0.07, 8.22, 6.13], [4.08, 8.47, 13.14], [5.98, 14.75, 11.07], [6.62, 6.23, 14.72], [12.45, 2.86, 4.2], [7.23, 1.43, 7.41], [11.67, 1.72, 11.83], [8.33, 3.44, 1.77], [0.36, 4.63, 12.56], [6.06, 7.34, 9.61], [9.86, 9.25, 9.0], [4.89, 11.4, 10.59], [4.14, 4.82, 2.65], [3.86, 6.65, 5.96], [8.61, 5.77, 7.11], [2.07, 6.98, 9.91], [0.12, 2.01, 13.48], [4.34, 4.26, 12.21], [14.75, 4.87, 1.7], [12.49, 5.16, 5.69]]}}, "density": {"method": "The volume that VASP's r²SCAN+rVV10 gave after the learned potential's quench.", "known_error": "It was about 4% under the measured density in 32 chalcogenide glasses and films.", "g_per_cm3": 5.3}, "thermal_conductivity": {"method": "Calculated by the harmonic theory of Allen and Feldman, in r²SCAN+rVV10 without spin, by our plane-wave PAW DFT code. That relaxed the cell's atoms again at its volume, to 0.003 eV/Å, and found its force constants by perturbation theory, at 300 eV and Γ. They were interpolated to 4×4×4 wavevectors. The long-ranged forces of the Born charges are left out in this cell, where the filled and empty levels at that k-point, which may be a defect's, lie within 0.5 eV, and the levels there are smeared by 0.05 eV. A mode's diffusivity sums its couplings to the others by the heat flux, and we gave that sum's delta function a Gaussian's standard deviation of 0.31 meV, which is four spacings of the lower half of the modes. The modes have Bose–Einstein statistics, and the structure is frozen at every temperature. Anharmonicity, the long free paths of sound waves, any electrons' heat and a film's interfaces are left out.", "known_error": "It usually reads low, and it failed its check on changes. For about 35 chalcogenide glasses and films at room temperature, it gave a median of about 0.75 of the measured value, and 0.6 to 1.15 for eight in ten. Most bulk selenides read about 0.7, as did Ge₂Sb₂Te₅, the best-measured film, while one laboratory's films and two Te-rich glasses mostly read high. It followed the changes among bulk Ge–Ga–Se glasses, but among like tellurides it did worse than assuming none. Other temperatures are unchecked, and many such glasses soften or crystallise below 600 K.", "at_300_k_w_per_m_k": 0.134, "along_x_y_and_z_at_300_k_w_per_m_k": [0.124, 0.123, 0.155], "by_temperature_w_per_m_k": {"100 K": 0.125, "150 K": 0.13, "200 K": 0.132, "250 K": 0.133, "300 K": 0.134, "400 K": 0.134, "500 K": 0.135, "600 K": 0.135}}, "run_times": ["r²SCAN+rVV10 relaxation, perturbation theory and Allen–Feldman sums in our DFT code (100 atoms): 3,147 s on 16 vCPUs (AMD EPYC)."]}